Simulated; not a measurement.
{"formula": "RbF", "space_group": "Fm-3m", "property": "a first look at the phonon spectrum and its stability", "method": {"name": "harmonic phonons in a learned potential, starting from the crystal as relaxed in r²SCAN", "program": "the learned potential PET-OMat", "settings": {"potential": "PET-OMat"}, "run_in": "PET-OMat", "by_quantity": ["standard entropy: PET-OMat, harmonic, on a structure that the potential relaxed and DFT didn't, at 298 K", "heat capacity: PET-OMat, harmonic, at constant volume, on a structure that the potential relaxed and DFT didn't, at 298 K", "highest phonon at Γ without LO–TO splitting: PET-OMat, harmonic, on a structure that the potential relaxed and DFT didn't"], "in_general": "The potential, and not DFT, relaxes the crystal. Force constants come from moving each atom in a supercell. A potential has no electric fields or spins, so the LO–TO splitting is missing. In PET-MAD, 14 of 217 non-magnetic crystals known at room temperature have imaginary modes, and nine in ten of the stable ones' entropies lie within 8% of measured ones (CRC Handbook; Robie and Hemingway, 1995). The potential gives the forces, and no DFT is run. Our own scripts relax the crystal, and find the force constants and frequencies at the calculated wavevectors. phonopy interpolates, and the scripts sum over its modes."}, "notes": ["Dispersion: every mode's frequency in cm⁻¹ along three lines from Γ, in the reciprocal axes of the conventional cell, up to the wave that doubles the primitive cell. A point with * is interpolated."], "values": {"has_no_imaginary_phonon_by_a_learned_potential": true, "lowest_optical_phonon_at_Γ_(negative_if_imaginary)_by_a_learned_potential_in_cm⁻¹": 135, "highest_phonon_at_Γ_without_the_LO_shift_by_a_learned_potential_in_cm⁻¹": 135, "lowest_phonon_among_the_waves_that_double_the_cell_(negative_if_imaginary)_by_a_learned_potential_in_cm⁻¹": 59, "most_imaginary_phonon_(negative_or_0_if_there_is_none)_by_a_learned_potential_in_cm⁻¹": 0, "top_of_the_phonon_spectrum_by_a_learned_potential_in_cm⁻¹": 254, "mean_phonon_frequency_by_a_learned_potential_in_cm⁻¹": 121, "ratio_of_the_lowest_phonon_gap's_upper_edge_to_its_lower_(1_if_there_is_no_gap)_by_a_learned_potential": 1.17, "zero-point_energy_by_a_learned_potential_in_meV_per_atom": 22.5, "vibrational_entropy_at_298_K_by_a_learned_potential_in_J/(K·mol_of_atoms)": 41.7, "harmonic_heat_capacity_at_298_K_by_a_learned_potential_in_J/(K·mol_of_atoms)": 24.1}, "structure": {"cell": {"a": 5.636}, "sites": [["Rb", "4a", 0, 0, 0], ["F", "4b", 0.5, 0.5, 0.5]], "relaxed_in": "r²SCAN", "starting_structure": "a measured one from the Crystallography Open Database"}, "notes_on_the_results": {"notes": ["Harmonic phonons in the learned potential PET-OMat, which learned PBE, from moving each atom in a supercell at least 16 Å across. The potential itself relaxed the crystal, to 23.64 Å³ per atom, and every value here is for that structure, which DFT didn't relax. The potential has no electric fields, so a polar insulator's LO–TO splitting is missing, and the top of its spectrum may be too low.", "Stability: no mode is imaginary at the wavevectors that were calculated, and the interpolation finds none between them, though it can miss a weak instability to a uniform strain.", "At Γ the optical modes are at 135 (×3) cm⁻¹. The whole spectrum's top is 254 cm⁻¹.", "On the zone's boundary, where a wave doubles the cell, the lowest mode at each point is 59 cm⁻¹ at X and 63 cm⁻¹ at L. The softest has 89% of its kinetic energy on Rb and 11% on F, and moves the atoms mostly across the wavevector. Rb moves furthest.", "Branches, with each element's share of their kinetic energy: 3 from 0 to 115 cm⁻¹ (95% Rb); 3 from 135 to 254 cm⁻¹ (95% F). The gap between them is 20 cm⁻¹ wide, and the frequency of its upper edge is 1.17 times that of its lower edge.", "The mean frequency is 121 cm⁻¹. By element it is 78 for Rb and 164 for F. At 298 K the root-mean-square displacement along one axis is 0.144 Å for Rb and 0.149 Å for F.", "The zero-point energy is 22.5 meV per atom, and the vibrational free energy, with it, is −49 meV per atom at 298 K, −209 at 600 K and −482 at 1000 K. At 298 K the entropy is 41.7 and the heat capacity at constant volume 24.1 J/(K·mol of atoms), which is 97% of 3R. These leave out anharmonicity, thermal expansion and any part of the electrons or spins.", "Along (ζ, 0, 0), ζ = 0: 0 (×3), 135 (×3); ζ = 1/4*: 25 (×2), 49, 143 (×2), 187; ζ = 1/2: 43 (×2), 87, 142 (×2), 219; ζ = 3/4*: 56 (×2), 102, 142 (×2), 192; ζ = 1: 59 (×2), 99, 148 (×2), 171.", "Along (ζ, ζ, 0), ζ = 0: as above; ζ = 1/4*: 38, 39, 65, 136, 150, 222; ζ = 1/2: 63, 68, 98, 147, 151, 220; ζ = 3/4*: 64, 86, 89, 153, 161, 178; ζ = 1: 59 (×2), 99, 148 (×2), 171.", "Along (ζ, ζ, ζ), ζ = 0: as above; ζ = 1/8*: 25 (×2), 42, 137 (×2), 188; ζ = 1/4: 46 (×2), 77, 141 (×2), 246; ζ = 3/8*: 59 (×2), 102, 145 (×2), 250; ζ = 1/2: 63 (×2), 115, 147 (×2), 237."]}, "run_times": {"this_calculation": ["The learned potential PET-OMat, relaxation, and finite-displacement phonons in a supercell (128 atoms, 12 displacements): 17 s on 4 vCPUs (AMD EPYC).", "phonopy, phonon spectrum and thermal properties from given force constants (2 atoms): 2 s on 4 vCPUs (AMD EPYC).", "phonopy, phonon dispersion from given force constants (2 atoms): 1 s on 4 vCPUs (AMD EPYC).", "Together these used 80 vCPU-seconds."]}}